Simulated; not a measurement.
{"formula": "SrZnSn(PO4)2", "space_group": "P-1", "property": "point defect", "of": {"defect": "La on Sr's site"}, "method": {"name": "HSE06 supercell at one k-point, with the atoms held where r²SCAN left them after a search in PBEsol, and corrected for its size", "program": "VASP 6.6.1, with our DFT code for the band gap and the permittivities, and pydefect 0.10.1 for the correction"}, "notes": ["Charges from +1 to −1 were calculated, in a supercell of 52 atoms whose images lie 9.5 Å apart. There, at one mean-value k-point, away from Γ, VASP relaxed eleven defect structures with PBEsol, and then, with r²SCAN, the best at each charge that the defect held. A relaxation stops, often at its first step in the second functional, once it is predicted to gain under 4 meV more in the first or 8 meV in the second, and that gain is counted. One that runs out of steps may have up to 50 meV left. The size correction (after Kumagai and Oba) uses a static permittivity of 6.6 to 11.1 by axis.", "This La has its usual valence at a charge of +1, so at −1 the last electrons may be trapped on the host's atoms beside it. Only the nearest neighbours are listed, so longer bonds may be left out.", "The remaining notes are on the crystal's structure and ground state.", "The gap in r²SCAN is typically 20 to 30% too narrow, by our tests."], "caution": "Some of these results are doubtful; see the notes after them.", "values": {"host_band_gap_eV": 4.52, "stable_charges": [1, -1], "further_charges_may_be_stable": true, "transition_levels": [{"charges": "+1/-1", "above_valence_band_eV": 3.45, "below_conduction_band_eV": 1.07}]}, "structure": {"cell": {"a": 5.343, "b": 8.291, "c": 9.474, "alpha": 109.89, "beta": 106.34, "gamma": 93.36}, "sites": [["Sr", "2i", 0.1144, 0.2622, 0.5089], ["Zn", "2i", 0.399, 0.6959, 0.8895], ["Sn", "2i", 0.0083, 0.8383, 0.1144], ["P", "2i", 0.1807, 0.5184, 0.245], ["P", "2i", 0.4513, 0.9776, 0.7365], ["O", "2i", 0.0516, 0.6052, 0.9014], ["O", "2i", 0.1328, 0.7083, 0.2697], ["O", "2i", 0.1704, 0.4918, 0.3937], ["O", "2i", 0.2441, 0.0419, 0.6331], ["O", "2i", 0.3048, 0.8215, 0.7501], ["O", "2i", 0.3061, 0.0676, 0.3169], ["O", "2i", 0.4473, 0.4982, 0.2125], ["O", "2i", 0.4055, 0.8735, 0.0958]], "relaxed_in": "r²SCAN", "starting_structure": "a calculated one from the Alexandria database"}, "ground_state": {"method": "r²SCAN", "program": "our DFT code", "energy_above_hull_meV_per_atom": 38, "magnetic_order": "none"}, "notes_on_the_results": {"notes": ["VASP then ran HSE06 on three of the defect's structures and on the perfect cell, with the atoms held. Those are the states that were stable in r²SCAN or might become so, with any other spin that lay lowest in PBEsol but that neither of the two could hold, and the hybrid hasn't tested any other charge. The valence-band top is the perfect cell's highest level, moved by r²SCAN's step from its k-point to the true top, and the gap of 4.5 eV is HSE06's by our DFT code. These values leave out spin–orbit coupling, which hardly changes the ground state's gap.", "As the Fermi level rises through the gap, the defect's charge goes from +1 to −1. (+1/−1) lies 3.45 eV above the valence-band top and 1.07 eV below the conduction-band bottom. It takes more than one electron at once, but there the charge 0 lies 0.07 eV higher, so near that a negative U isn't shown.", "Counting from the valence-band top, the study from r²SCAN's energies, in the same gap, has (+1/0) at 2.81 eV; (0/−1) unsettled at 3.89 eV. That study's energy at a charge of 0 isn't plain r²SCAN's, whose self-interaction tends to spread a carrier. The trapped electron's energy is taken from its orbital, as calculated in the same structure without that carrier.", "At a charge of +1, it has 8 O at 2.43 to 2.96 Å, where Sr had 8 O at 2.49 to 2.97 Å. At a charge of −1, it has 8 O at 2.29 to 2.90 Å, where Sr had 8 O at 2.49 to 2.97 Å.", "With self-interaction taken out, the study in r²SCAN traps an electron 1.71 eV from the conduction-band bottom, at a charge of 0. Methods can differ by half an eV or more on such a carrier, even on one structure.", "At a charge of −1 at least one starting structure didn't settle, or rearranged the whole cell, and is left out. Where La has a partly filled d or f shell, its levels are less sure, since its structures and spins come from semilocal functionals, and a hybrid too can misplace such a shell.", "HSE06 often makes so wide a gap too narrow, by a few tenths of an eV or, in the widest, by over 2 eV, so levels may lie further from one edge or both than is given, and one just inside the true gap may be missed."], "on_the_method": {"known_error": "Twenty donors' levels were 0.13 eV from measured ones on average, but the eight deeper than 0.1 eV were 0.3 off and the worst 1.2."}}, "run_times": {"this_property": ["Our DFT code, r²SCAN single point (26 atoms, 36 k-points): 8 s on 16 vCPUs (Intel Xeon).", "Our DFT code, HSE06 single point with band energies (26 atoms, 16 k-points, bands at 2 k-points): 76 s on 16 vCPUs (AMD EPYC).", "Our DFT code, r²SCAN single point with band energies (26 atoms, 54 k-points, bands at 4 k-points): 6 s on 16 vCPUs (AMD EPYC).", "Our DFT code, r²SCAN DFPT Γ-point phonons, permittivity and Born charges with their ground state (26 atoms, 36 k-points, further k-points of its own for the field's response): 1.9 min on 16 vCPUs (Intel Xeon).", "pydefect, finite-size charge corrections, 20 runs: 1 to 3 s each on 4 vCPUs, summing to 47 s.", "Its runs, timed or not, include those on the perfect crystal, and the semilocal search for the defect's structures."]}}